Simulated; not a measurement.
{"formula": "GaAl3Sb4", "space_group": "P-43m", "property": "point defect", "of": {"defect": "Ga vacancy"}, "method": {"name": "HSE06 supercell at one k-point, with the atoms held where r²SCAN+rVV10 left them after a search in PBEsol, and corrected for its size", "program": "VASP 6.6.1, with our DFT code for the band gap and the permittivities, and pydefect 0.10.1 for the correction", "known_error": "This sort of defect wasn't checked systematically, but donors' levels deeper than 0.1 eV were 0.3 eV from measured ones on average, and anion vacancies' 0.5 eV."}, "notes": ["Charges from +3 to −3 were calculated, in a supercell of 48 atoms whose images lie 10.6 Å apart. There, at one mean-value k-point, away from Γ, VASP relaxed 37 defect structures with PBEsol, and then, with r²SCAN+rVV10, the best at each charge that the defect held. A relaxation stops, often at its first step in the second functional, once it is predicted to gain under 4 meV more in the first or 8 meV in the second, and that gain is counted. One that runs out of steps may have up to 50 meV left. The size correction (after Kumagai and Oba) uses a static permittivity of 12.5.", "The remaining notes are on the crystal's structure and ground state.", "Without spin–orbit coupling, a narrow gap in r²SCAN+rVV10 of a compound of Sb, Te, Hg or Tl can be too wide as well as too narrow.", "With spin–orbit coupling a gap in r²SCAN+rVV10 is usually too narrow, so it needn't be nearer the real one than the gap without."], "caution": "Some of these results are doubtful; see the notes after them.", "structure": {"cell": {"a": 6.146}, "sites": [["Ga", "1a", 0, 0, 0], ["Al", "3c", 0, 0.5, 0.5], ["Sb", "4e", 0.2494, 0.2494, 0.2494]], "relaxed_in": "r²SCAN+rVV10", "starting_structure": "an ordered model of a disordered alloy, made by putting other elements into a structure from the Materials Project or the Crystallography Open Database and relaxing it with the learned potential PET-OMat"}, "values": {"host_band_gap_eV": 1.12, "stable_charges": [3, 0, -1, -2, -3], "further_charges_may_be_stable": true, "transition_levels": [{"charges": "+3/0", "above_valence_band_eV": null, "below_conduction_band_eV": null}, {"charges": "0/-1", "above_valence_band_eV": null, "below_conduction_band_eV": null}, {"charges": "-1/-2", "above_valence_band_eV": 0.62, "below_conduction_band_eV": 0.51}, {"charges": "-2/-3", "above_valence_band_eV": 0.84, "below_conduction_band_eV": 0.29}]}, "ground_state": {"method": "r²SCAN+rVV10", "program": "our DFT code", "energy_above_hull_meV_per_atom": 2, "magnetic_order": "none"}, "notes_on_the_results": {"notes": ["VASP then ran HSE06 on seven of the defect's structures and on the perfect cell, with the atoms held. Those are the states that were stable in r²SCAN or might become so, and the hybrid hasn't tested any other charge. The valence-band top is the perfect cell's highest level, moved by r²SCAN's step from its k-point to the true top, and the gap of 1.1 eV is HSE06's by our DFT code. These values leave out spin–orbit coupling, which narrows the ground state's gap by 0.21 eV.", "A carrier that is widely spread in r²SCAN isn't shown to be localised in the hybrid. In so small a cell its exchange with itself and the size correction then make its level too deep, so that isn't settled. In our tests such acceptors came out 0.15 to 0.35 eV deeper than measured.", "A hybrid can put a charge's structures and spins in another order than r²SCAN+rVV10 does, and tends to favour bonds between anions. So any other one that r²SCAN+rVV10 had relaxed was to be repeated too, if by r²SCAN+rVV10's differences of energy it would come within 0.2 eV of being stable in HSE06, or within 0.8 eV where it has more such bonds than r²SCAN+rVV10's choice. That added three runs, at a charge of 0 and −1. For the charge of 0, a state with three unpaired electrons lies 0.07 eV below the first one that HSE06 ran, and takes its place. r²SCAN+rVV10 had put it 0.14 eV above its own choice.", "As the Fermi level rises through the gap, the defect's charge goes from +3 to 0, then −1, then −2, then −3. (+3/0) isn't settled, and came out 0.22 eV above the valence-band top and 0.90 eV below the conduction-band bottom. It takes more than one electron at once (negative U), and there the charge +2 lies 0.25 eV higher and +1 lies 0.01 eV higher. (0/−1) isn't settled, and came out 0.29 eV above the valence-band top and 0.83 eV below the conduction-band bottom. (−1/−2) lies 0.62 eV above the valence-band top and 0.51 eV below the conduction-band bottom. (−2/−3) lies 0.84 eV above the valence-band top and 0.29 eV below the conduction-band bottom.", "Counting from the valence-band top, the study from r²SCAN+rVV10's energies, in the same gap, has (+3/0) at 0.00 eV; (0/−1) at 0.18 eV; (−1/−2) at 0.57 eV; (−2/−3) at 0.82 eV. Not all of that study's levels are settled.", "At a charge of −3, its 4 nearest Sb (at first 2.65 Å away) move about 0.25 Å inwards. At a charge of −2, with one unpaired electron and 69% of the atoms' spin on four Sb, its 4 nearest Sb (at first 2.65 Å away) move about 0.25 Å inwards. At a charge of −1, with two unpaired electrons and 61% of the atoms' spin on three Sb, its 4 nearest Sb (at first 2.65 Å away) move about 0.2 Å inwards. At a charge of 0, with three unpaired electrons and 70% of the atoms' spin on four Sb, its 4 nearest Sb (at first 2.65 Å away) move about 0.15 Å inwards. At a charge of +3, one Sb atom nearby moves 2.2 Å, into the empty site, and then has 3 Sb at 2.85 Å.", "At a charge of −1 or above, the vacancy's holes can bond the anions around it in many ways. So further starting structures brought those anions together, or moved one towards the empty site. The most promising new structures, if any, were also relaxed in r²SCAN+rVV10, and count where it finds them clearly lower. A still lower one isn't ruled out. That near the valence-band top, and at so high a charge, (+3/0) may not lie in the gap at all, given the error of the correction for the cell's size. That near the conduction-band bottom, and at so high a charge, (−2/−3) may not lie in the gap at all, given the error of the correction for the cell's size.", "Each charge's spin was chosen at a k-point that splits degenerate levels, and in PBEsol unless another came close there, so a higher one may be the true one. At a charge of +3 it has in effect become Sb on Ga's site beside a vacancy of Sb. No barrier to that change was calculated, so a plain vacancy may persist, with other levels. Only the nearest neighbours are listed, so longer bonds may be left out.", "The charge −2 is stable by only 0.11 eV, which is within this method's error, so it may not be stable at all."]}, "run_times": {"this_property": ["Our DFT code, r²SCAN single point, 2 runs (8 atoms): 5 s (54 k-points) and 8 s (256 k-points) on 4 vCPUs (AMD EPYC).", "Our DFT code, r²SCAN single point with band energies, 3 runs (8 atoms, 5×5×5 k-mesh): from 6 s (bands at 4 k-points) to 11 s (bands at 36 k-points) on 4 vCPUs (AMD EPYC), summing to 23 s.", "Our DFT code, HSE06 single point (8 atoms, 54 k-points): 17 s on 16 vCPUs (AMD EPYC).", "Our DFT code, r²SCAN DFPT Γ-point phonons, permittivity and Born charges with their ground state (8 atoms, 5×5×5 k-mesh, 7×7×7 k-mesh for the density and further k-points of its own for the field's response): 27 s on 16 vCPUs (AMD EPYC).", "pydefect, finite-size charge corrections, 49 runs: 2 to 3 s each on 4 vCPUs, summing to 1.8 min.", "Its runs, timed or not, include those on the perfect crystal, and the semilocal search for the defect's structures."]}}